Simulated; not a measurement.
{"formula": "BiOCl", "space_group": "P4/nmm", "property": "the optical frequencies, with the atoms that move in each", "method": {"name": "lattice dynamics at Γ, starting from the crystal as relaxed in r²SCANh", "program": "our DFT code", "run_in": "r²SCANh", "as_run": ["Our DFT code calculated the vibrations at Γ by perturbation theory in r²SCANh, for the relaxed crystal."], "in_general": "The harmonic frequencies at the zone centre of the primitive cell are calculated in the ground state's own method and magnetic order, for a metal or an insulator. They leave out the longitudinal shift, anharmonicity and the rest of the zone, so they can't show that a crystal is stable. Against 15 or more crystals' measurements, r²SCAN's and HSE06's highest frequency was typically 2 or 3% off, more if soft. Our DFT code gives the force constants, or VASP the forces on displaced atoms, from which our own scripts take them. The scripts impose the crystal's symmetry and the acoustic sum rule, and find the modes."}, "notes": ["Our DFT code calculated the vibrations at Γ by perturbation theory in r²SCANh, for the relaxed crystal."], "values": {"lowest_optical_vibration_at_Γ_in_cm⁻¹": 66, "highest_vibration_at_Γ_without_the_longitudinal_shift_in_cm⁻¹": 498}, "structure": {"origin_choice": 2, "cell": {"a": 3.882, "c": 7.58}, "sites": [["Bi", "2c", 0.25, 0.25, 0.1649], ["O", "2a", 0.75, 0.25, 0], ["Cl", "2c", 0.25, 0.25, 0.6563]], "relaxed_in": "r²SCANh", "starting_structure": "a measured one from the Crystallography Open Database"}, "notes_on_the_results": {"notes": ["Optical vibrations at Γ in cm⁻¹, each with the element that has the largest share of its kinetic energy: 66 (×2, 99% Bi), 76 (×2, 78% Cl), 135 (85% Cl), 136 (×2, 99% Cl), 146 (70% Bi), 200 (70% Cl), 286 (×2, 90% O), 405 (100% O), 453 (×2, 100% O), 498 (94% O). In a polar crystal these are the transverse frequencies.", "Each element's frequency in cm⁻¹, if one of its atoms moved in every primitive cell, all in step, with the other atoms held, as a root mean square over sites and directions: Bi 96, O 399 and Cl 139. That leaves out the forces between an atom and its own copies, the nearest 3.9 Å away, so an atom that moved alone could be far faster. The root mean square of all the frequencies at Γ, with the three acoustic ones as zero, is 250 cm⁻¹."]}, "run_times": {"this_calculation": ["Our DFT code, r²SCANh DFPT Γ-point phonons with their ground state (6 atoms, 72 k-points): 3.5 min on 16 vCPUs (AMD EPYC)."]}}